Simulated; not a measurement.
{"formula": "CrAu4Zn3", "space_group": "R-3m", "property": "Bader charges", "method": {"name": "r²SCAN, with Bader's analysis of the density", "program": "our DFT code", "known_error": "In our tests on over 100 crystals, our DFT code's and VASP's mean charges of an element differed by 0.01 e in the median, and by about 0.3 e at most, in perchlorates, where our DFT code's match a calculation with all the electrons."}, "notes": ["Sites are numbered by element in the order of the structure's list, and are given only where an element's atoms differ by 0.05 e or more.", "A Bader charge is not an oxidation state: in a salt it's usually smaller, and in an alloy it also counts how the atoms share the space.", "Our own script averages the atoms' charges, and gives any maximum of the density on a bond between two like atoms of a non-metal or metalloid to those atoms.", "Electrons between the atoms, as in an electride, count as an atom's unless the density has a maximum there.", "The values leave out spin–orbit coupling.", "The remaining notes are on the crystal's structure and ground state.", "r²SCAN puts the magnetic metals Cr, Fe and Co too low in energy beside many of their compounds, so one that has been made can seem unstable, most of all where that element is among its competing phases.", "r²SCAN can give a metal moments that are too large, or that the real one lacks, and can choose the wrong order."], "caution": "The crystal's structure or ground state is in some doubt; see the notes after the results.", "structure": {"cell": {"a": 4.47, "c": 22.045}, "sites": [["Cr", "3a", 0, 0, 0], ["Au", "6c", 0, 0, 0.1278], ["Au", "6c", 0, 0, 0.3792], ["Zn", "3b", 0, 0, 0.5], ["Zn", "6c", 0, 0, 0.2541]], "relaxed_in": "r²SCAN", "starting_structure": "a calculated one from the Alexandria database"}, "values": {"mean_charges_e": {"Cr": 0.97, "Au": -0.69, "Zn": 0.6}, "charges_of_unlike_sites_e": {"Au1": -0.62, "Au2": -0.77, "Zn1": 0.64, "Zn2": 0.58}, "mean_basin_volumes_Å3": {"Cr": 11.2, "Au": 20.4, "Zn": 11.5}}, "ground_state": {"method": "r²SCAN", "program": "our DFT code", "energy_above_hull_meV_per_atom": 27, "magnetic_order": "antiferromagnetic"}, "notes_on_the_results": {"notes": ["The remaining notes are on the crystal's structure and ground state.", "In its magnetic order, a distortion strains the crystal by up to 2.4%, which is averaged out in the structure that is given."]}, "run_times": {"this_property": ["Our DFT code, r²SCAN single point with Bader charges (16 atoms, 432 k-points, spin-polarised): 62 s on 16 vCPUs (AMD EPYC)."]}}